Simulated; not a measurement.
{"property": "XPS core-level shifts at a defect", "host": "wurtzite GaN", "formula": "GaN", "space_group": "P6_3mc", "defect": "As on a site of N next to Cd on a site of Ga", "symbol": "As_N–Cd_Ga(+1)", "charge": 1, "series": ["Core-level shifts of the host's atoms around a guest on a site of N next to Cd on a site of Ga in wurtzite GaN"], "method": "Every value is calculated by DFT, and not measured, in the plane-wave PAW program VASP 6.6.1. The cell has 156 sites, on a lattice from r²SCAN in our DFT code, with one mean-value k-point, a cutoff of 410 eV, a finer grid for the density than usual and the PAW files As_GW, Cd, Ga_d_GW and N. The start is the lowest state of this charge in an earlier search of many sites, shapes and spins, in r²SCAN and HSE06. Its relaxation is in the meta-GGA r²SCAN, as a closed shell. That state's bonds, charges and core levels are used to choose at most three atoms, within 5.5 Å of the defect. On that structure, r²SCAN, the screened hybrid HSE06 and the GGA PBEsol give each one's binding energy as the difference of two total energies (ΔSCF), without and with a whole core hole. Its electron leaves the cell, the valence electrons relax, and the atoms and the other core electrons are held. The hole has no spin, and there is no spin–orbit coupling. Such an energy holds a constant of the PAW file, so only its shift is given, from a reference in the same supercell. Our own code aligns each cell with the perfect one by its far atoms' core levels, and takes out the potential of a charged defect's images, as Kumagai and Oba's point charges (Phys. Rev. B 89, 195205) in the crystal's calculated static permittivity. Bader charges are from critic2, with the smooth valence density summed in the whole density's basins, so they can differ from all-electron ones. The warm-ups start from neutral atoms' density, which in a charged cell draws a harmless warning from VASP's mixer (BRMIX).", "definitions": "A positive shift is to a higher binding energy. It's that between two peaks of one sample, with one Fermi level, in the limit of few defects. A defect that moves the Fermi level also moves all the peaks together, which isn't counted. A charged defect's own potential is counted, with no screening by free carriers or by a nearby defect of the other sign. The initial-state part is from the Kohn–Sham core level in the ground state, and the screening part is the rest, which is negative where the electrons screen the hole better than at the reference. The final state is the one that an SCF with a closed shell reached, and there are no satellites, widths or intensities. Few atoms lie beside a dilute defect, so a shift doesn't show that its peak could be seen. A small v is a vacancy.", "lab_check": "This method missed its lab check, whose mark was a mean miss of 25%. On 36 shifts of a host's atom with one or two known bonds changed, r²SCAN's mean miss was 0.63 eV, or 56% of the measured shifts' mean size (59% in HSE06 and 52% in PBEsol). Of the 34 that were measured at 0.3 eV or more, it gave 33 the right sign and 1 almost no shift, but it gave the smaller shift of Si–H in silicon the wrong sign. All are lines of O, C, Si, Ge or As, so no metal's line was checked, and none was measured at a lone defect in a bulk crystal. They are of the same bond at a surface, at an interface or in a film, where its strain, screening and charge differ. Our shift was too large in 13 of the 14 where our defect was charged (mostly O–H), and too small in 15 of the 22 where it was neutral. On 6 shifts between two forms of a guest, mostly in heavily doped or implanted samples, r²SCAN's mean miss was 2.55 eV (89%), with every sign right. Most of that miss is from two shifts in SiO₂ between forms of opposite charge, which it made about 2.5 times too large.", "known_error": "In our tests in r²SCAN, a cell about twice as large moved 35 shifts at 16 charged defects by a mean 0.02 eV (1.5% of their mean size) and at most 0.08, and 12 shifts at 6 neutral ones by a mean 0.04 eV (6%) and at most 0.15, at a deep defect in silicon. A cutoff of 600 eV with harder PAW files for the light elements moved 20 shifts by a mean 0.01 eV (0.7%). Like atoms' core levels in the perfect cells differ by up to 0.04 eV, and mostly by under 0.01, so a shift of under 0.1 eV means little. Searching 61 defects again, with three times the random moves, found a lower state at 7 of their 183 stable charges (4%).", "notes": ["This PAW file for As freezes the shallow 3d shell that holds the hole, which can put its shifts off, above all beside O or F. "], "lines": [{"line": "Cd 3d", "atom": "Cd1", "which": "the defect's own Cd", "neighbours_in_r²SCAN": "4 N at 2.13 to 2.65 Å and 1 As at 2.46 Å", "Bader_charge_in_r²SCAN_e": 0.91, "against": "the line of Cd_Ga(-1) in the same crystal", "no_value": {"r²SCAN": "With the core hole, a level was partly filled."}}, {"line": "As 3d", "atom": "As2", "which": "the defect's own As", "neighbours_in_r²SCAN": "3 Ga at 2.29 to 2.30 Å and 1 Cd at 2.46 Å", "Bader_charge_in_r²SCAN_e": -0.53, "against": "the line of As_Ga(+2) in the same crystal", "no_value": {"r²SCAN": "With the core hole, a level was partly filled."}}, {"line": "Ga 2p", "atom": "Ga8", "which": "the Ga whose bonds the defect changes most, or one of several such, which is on or near a site of its own, 2.3 Å from the nearest part of the defect", "neighbours_in_r²SCAN": "3 N at 1.91 to 1.95 Å and 1 As at 2.30 Å", "Bader_charge_in_r²SCAN_e": 1.44, "against": "the line of Ga in the perfect crystal", "note": "With the hole the lowest empty level lies only 0.16 eV in r²SCAN and 0.12 eV in PBEsol above the highest filled one, at this k-point. So some charge may have fallen towards that hole, or another final state may lie close by, and this shift is less sure.", "shift_eV": {"r²SCAN": 0.44, "HSE06": 0.54, "PBEsol": 0.43}, "agreement_between_methods": "The three methods agree on the sign. They span 0.11 eV, or 23% of their mean size.", "parts_in_r²SCAN_eV": {"initial_state": 0.76, "screening": -0.32}, "alignment_and_images_included_in_r²SCAN_eV": 0.36, "reference_sites_in_r²SCAN": [{"neighbours": "4 N at 1.95 Å", "Bader_charge_e": 1.61}]}], "structure_in_r²SCAN": {"shape": "One Cd lies 0.50 Å from a 4-fold site of Ga, with 4 N at 2.13 to 2.65 Å and 1 As at 2.46 Å. One As lies on a 4-fold site of N, with 3 Ga at 2.29 to 2.30 Å and 1 Cd at 2.46 Å. Those two atoms are 2.46 Å apart.", "largest_force_eV_per_Å": 0.02, "triplet_above_the_closed_shell_at_this_structure_and_k_point_eV": 0.17, "nearest_and_most_shifted_atoms": {"columns": "atom, x, y and z (Å from the defect's middle), Bader charge (e), and initial-state shift (eV; As 3d, Cd 3d, Ga 2p and N 1s) from its own site in the perfect crystal, or for one of the defect's own atoms from its reference", "rows": ["Cd1 0.004 0.002 -1.230 +0.91 +2.37", "As2 -0.004 -0.002 1.230 -0.53 -3.12", "N3 0.005 2.125 -1.430 -1.51 +0.27", "N4 -1.837 -1.055 -1.435 -1.51 +0.27", "N5 1.842 -1.059 -1.432 -1.51 +0.27", "Ga6 0.001 2.190 1.908 +1.44 +0.75", "Ga7 -1.906 -1.093 1.905 +1.44 +0.76", "Ga8 1.899 -1.092 1.908 +1.44 +0.76", "N9 0.010 0.007 -3.882 -1.61 +0.69", "Ga10 -1.658 -0.954 -3.376 +1.60 +0.40", "Ga11 0.013 1.932 -3.372 +1.61 +0.40", "Ga12 1.673 -0.963 -3.375 +1.61 +0.41", "Ga13 -0.003 -0.001 4.420 +1.62 +0.56", "N14 -1.625 -0.936 3.826 -1.57 +0.64", "N15 -0.005 1.869 3.829 -1.57 +0.62", "N16 1.623 -0.933 3.829 -1.57 +0.63"]}, "references": {"As_Ga(+2)": "One As lies on a 4-fold site of Ga, with 4 N at 1.83 to 1.84 Å.", "Cd_Ga(-1)": "One Cd lies on a 4-fold site of Ga, with 4 N at 2.18 Å."}, "primitive_cell_Å": ["3.1839 0.0000 0.0000", "-1.5920 2.7574 0.0000", "0.0000 0.0000 5.1846"], "supercell_matrix": [[3, -1, 1], [-2, -3, 2], [1, -2, -2]], "nearest_image_Å": 12.6}, "run_times": ["r²SCAN relaxation in VASP, with core levels and a triplet's single point, 3 runs (156 atoms): 820 to 1,725 s each on 16 vCPUs (AMD EPYC, Intel Xeon).", "r²SCAN relaxation of the perfect cell in VASP, with core levels (156 atoms): 701 s on 16 vCPUs (AMD EPYC).", "r²SCAN single point in VASP, and its Bader charges in critic2, 4 runs (156 atoms): 484 to 622 s each on 16 vCPUs (AMD EPYC, Intel Xeon).", "r²SCAN single points without a core hole and with each, in VASP, from a semilocal warm-up, 5 runs (156 atoms): 727 to 1,353 s each on 16 vCPUs (AMD EPYC).", "HSE06 single point without a core hole, in VASP, from a semilocal warm-up, 2 runs (156 atoms): 2,962 to 3,015 s each on 16 vCPUs (AMD EPYC).", "HSE06 single point with a core hole, in VASP, from a semilocal warm-up, 2 runs (156 atoms): 1,819 to 1,961 s each on 16 vCPUs (Intel Xeon).", "PBEsol single points without a core hole and with each, in VASP, from a semilocal warm-up, 2 runs (156 atoms): 920 to 2,226 s each on 16 vCPUs (AMD EPYC, Intel Xeon).", "PBEsol single point without a core hole, in VASP, from a semilocal warm-up (156 atoms): 181 s on 16 vCPUs (Intel Xeon)."]}